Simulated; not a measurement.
{"formula": "Ba3Bi2FeO9", "space_group": "P-3m1", "property": "lattice thermal conductivity", "of": {"temperature_K": 600}, "method": {"name": "the phonons' Boltzmann equation with three-phonon, four-phonon and isotope scattering but none by electrons or spins, and wave-like tunnelling between branches, on forces from r²SCAN+U", "program": "The DFT code, phono3py 4.13 and FourPhonon 1.3, with our own scripts for the force constants", "known_error": "In our tests near 300 K, some in PBEsol, crystals that were too anharmonic for this method or had imaginary modes came out at 0.3 to 4 times the measured value."}, "notes": ["The crystal is taken as perfectly ordered, and any mixing of its elements on one kind of site, as in a solid solution, would usually lower the conductivity, and greatly if their masses differ widely.", "An element's sites are numbered in the order in which the structure lists them.", "The supercells' electrons are smeared by 0.2 eV, which weakens any anomaly that comes from the Fermi surface.", "Wavevectors q are in the reciprocal axes of the conventional cell.", "The vibrations are calculated without spin–orbit coupling, which can shift them with such heavy atoms.", "The remaining notes are on the crystal's structure and ground state.", "A non-collinear magnetic order, of which none was calculated, may be lower.", "r²SCAN+U can choose the wrong magnetic order, or give one to a crystal that really has none."], "caution": "Some of these results are doubtful; see the notes after them.", "structure": {"cell": {"a": 5.947, "c": 7.312}, "sites": [["Ba", "1a", 0, 0, 0], ["Ba", "2d", "1/3", "2/3", 0.3386], ["Bi", "2d", "1/3", "2/3", 0.8208], ["Fe", "1b", 0, 0, 0.5], ["O", "3e", 0.5, 0, 0], ["O", "6i", 0.1606, 0.8394, 0.6595]], "relaxed_in": "r²SCAN+U (U = 2.5 eV on Fe)", "starting_structure": "a calculated one from the Alexandria database"}, "values": {"conductivity_W_per_m_K": null}, "ground_state": {"method": "r²SCAN+U", "program": "dft", "energy_above_hull_meV_per_atom": 12, "magnetic_order": "antiferromagnetic"}, "notes_on_the_results": {"notes": ["The conductivity isn't settled, since at 600 K the calculated widths of its phonons are on average 13.3% of their frequencies, and we trust this perturbation theory only up to 8%. The fitted force constants give no imaginary phonon.", "The solution itself came to 1.38 W/(m K), as a mean over directions. That and the figures below may be far off, and count as no values. In our tests, crystals that were too anharmonic mostly came out at 0.4 to 0.9 times their measured conductivities, but CuI at 4 times. The force constants were fitted to the forces in 44 randomly displaced supercells, without the long-range forces of Born charges, which need a gap.", "By direction, the solution came to 1.43 W/(m K) in the plane of a and b, and 1.28 along c.", "The forces are those of the antiferromagnetic state that was calculated, at 0 K. Its spins or orbitals then have less symmetry than the crystal, so the fit averages the force constants over their domains, and misses the harmonic forces by 2.2%. Heat that the spins carry is left out, and so is their scattering of phonons. That scattering would lower the lattice's part, above all where the spins are disordered. In r²SCAN+U the crystal has no gap, or one of under 0.1 eV. Heat that electrons carry, which is most of a good metal's, is left out, and so is their scattering of phonons. In our test, InAs, InSb and black phosphorus, whose calculated gaps are under 0.1 eV, came within 13% of their measured conductivities. Cu, TiC and θ-TaN came within 15% of the lattice's part in published calculations that have that scattering, but W was 4 times as high. Al was about 2 to 3.5 times as high as published even without it. TiN, HfN, TaC and NbC, which were checked for their high values, were 4 to 9 times as high as published lattice parts.", "The heat capacity is 2.68 MJ/(m³ K). In displacements as large as classical thermal motion's, the cubic forces are 26% of the harmonic ones. The strongest bonds set that figure, which says little of a loosely held atom. Over all the modes, most of which carry little heat, the phonons' widths are on average 13.3% of their frequencies. Four-phonon collisions make 25% of the scattering of those that carry the heat.", "Half of the heat is carried by phonons below 79 cm⁻¹, and nine tenths below 280, in a spectrum that reaches 615 and whose widest gap runs from 504 to 581. Half is carried by free paths of over 1.2 nm, in modes that hold 3.0% of the heat capacity. Half is carried by phonons that are faster than 2.7 km/s, and half by those that live longer than 0.54 ps. These medians follow whichever modes still carry the heat, so more scattering can raise them.", "By frequency, in steps of 50 cm⁻¹ from zero, the shares of the heat are 32, 25, 16, 6, 7, 7, 3 and 2%, with 3% above 400. By branch, counted from the lowest at each wavevector, the first 6 carry 14, 17, 16, 1, 2 and 1%, and the other 39 together 48%.", "These are the 8 modes with the largest shares of the heat on this mesh of 567 wavevectors, each with its number of equivalent wavevectors, its frequency, speed and lifetime, and their joint share: branch 3 at q = (1/9, 0, 0), ×6, 39 cm⁻¹, 5.2 km/s, 6.0 ps, 8.1%; branch 2 at q = (1/9, 0, 0), ×6, 22 cm⁻¹, 3.0 km/s, 5.8 ps, 2.6%; branch 1 at q = (1/9, 0, 0), ×6, 22 cm⁻¹, 3.0 km/s, 5.6 ps, 2.5%; branch 2 at q = (0, 1/9, 1/7), ×6, 29 cm⁻¹, 2.8 km/s, 6.3 ps, 2.2%; branch 1 at q = (0, 1/9, 1/7), ×6, 29 cm⁻¹, 2.8 km/s, 5.9 ps, 2.0%; branch 3 at q = (1/9, 1/9, 0), ×6, 65 cm⁻¹, 4.5 km/s, 2.5 ps, 1.9%; branch 1 at q = (1/9, 0, 1/7), ×6, 29 cm⁻¹, 2.9 km/s, 5.3 ps, 1.9%; branch 3 at q = (0, 1/9, 1/7), ×6, 51 cm⁻¹, 4.8 km/s, 1.7 ps, 1.6%. The modes nearest Γ also stand for the longer waves that the mesh misses, so their shares, and those of the lowest frequencies, depend on the mesh. The four-phonon rates are sampled at random, so the lifetime and share of a mode that is scattered mostly that way can be far off.", "It would be 27% higher without four-phonon scattering, the same with one isotope of each element, and 2% lower by relaxation times, which treat every collision as resisting the flow. Tunnelling between modes gives 47% of it, or 0.65 W/(m K), which is left out of the shares of the heat above. Our own correction for the longest sound waves, which phono3py's mesh samples poorly, gives 6% of the conductivity. In grains of 100 nm, whose walls scatter every phonon, it is 1.33 W/(m K), or 96% as much. That includes 0.65 W/(m K) of tunnelling, which was calculated again with the walls' scattering added to the modes' widths. Of the heat in those grains, tunnelling aside, half is carried below 86 cm⁻¹ and nine tenths below 286, and the lowest three branches carry 44%. With tunnelling, the conductivity within such a grain is 1.37 W/(m K) along a, 1.37 along b and 1.24 along c. Tunnelling isn't calculated again for the mean values without four-phonon scattering and with one isotope of each element, but is held at 0.65 W/(m K).", "By the fitted force constants, the lowest optical mode at Γ is 77 cm⁻¹, moving the atoms mostly along c, with 89% of its kinetic energy on Ba (82% on Ba1); and the lowest mode of the waves that double the cell, at A, is 17 cm⁻¹, with 99% of its kinetic energy on O (65% on O2 and 35% on O1). Under 40 cm⁻¹ the fit can be off by tens of cm⁻¹, and can hide a weak instability. A mode can be low because its atoms are heavy, so these shares needn't show which atom is held most loosely.", "At 600 K its phonons are strongly damped. Heat then also shifts their frequencies, which is left out, and can change the value by a third or more.", "Its harmonic spectrum, by frozen waves, leaves it unsettled whether any mode is imaginary. The lowest came out at 16i cm⁻¹ at A.", "The remaining notes are on the crystal's structure and ground state.", "In its magnetic order, a distortion shifts atoms by up to 0.01 Å, which is averaged out in the structure that is given.", "The crystal comes out as a metal with its U, which suits insulators: a U favours moments, and an order of charges or orbitals that would open a gap can be missed."]}, "run_times": {"this_property": ["Drawing of randomly displaced supercells: 3 s on 4 vCPUs (AMD EPYC).", "r²SCAN+U single point, 46 runs (spin-polarised): from 61 s (90 atoms, 12 k-points) to 8.4 min (150 atoms, 18 k-points) on 16 vCPUs (AMD EPYC), summing to 2.6 h.", "r²SCAN+U single point, 2 runs (150 atoms, 40 k-points, spin-polarised): 6.5 to 7.0 min each on 32 vCPUs (AMD EPYC).", "phono3py and FourPhonon, phonon Boltzmann transport with three-phonon scattering and randomly sampled four-phonon processes, after a fit of force constants to given forces (15 atoms, 567 three-phonon q-points): 4.5 min on 16 vCPUs (AMD EPYC).", "Together these used 50 vCPU-hours."]}}